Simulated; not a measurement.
{"material": "P6₃/mmc RhTe(10-10) on I4₁md NbP(001)", "family": "joints between two conductors", "design": {"substrate": "NbP", "film": "RhTe", "fit": 1}, "method": "One abrupt interface between two stoichiometric slabs in vacuum, at 0 K, with the film strained to the substrate. Indices are on the axes of each space group's standard setting. Each crystal was relaxed beforehand in r²SCAN+rVV10 in VASP. The learned potential PET-MAD ranked its faces and endings, and with D3 chose the arrangement, and but for magnetic metals and some other magnets set the film's thinning and inner displacements and each slab's far face, which DFT holds as they are. On earlier builds of our DFT code (PAW, 480 eV, dipole correction), r²SCAN+rVV10 first relaxed up to 6 Å on each side of the interface, and the same atoms of each slab alone, for up to three pairs of endings. The reported pair is the one that then had the highest work of separation less the cost of its two cuts, which is the potential's less what the bare slabs gain in DFT. The (001) of NbP is cut with its metal outermost. Wherever its bare slab's outer plane isn't yet wholly of P, the method starts that slab again with its outer bilayer slid and turned over, so that each Nb lies over an atom of P in the next bilayer, and each P over one of Nb. The film is then joined to the substrate again. PET-MAD, with D3, tries 48 placings of the two relaxed slabs as rigid bodies, and r²SCAN+rVV10 relaxes the best. That cell ends 0.68 J/m² above the first, so the first is reported. In the reported joined cell, NbP's outer plane is still wholly of Nb. The other bare slab is the search's own, and may not be its lowest.", "check_against_measurements": {"summary": "The works were compared with published values for 30 pairs. The 6 pairs of solid elements, whose values rest on estimated surface energies, were 0.27 J/m² off (root mean square), but the 24 of a metal on a carbide, nitride or boride, mostly measured as liquid drops and then raised by 28% (the median by which the solid metals' calculated surface energies exceed their liquids' measured surface tensions), were 1.3 J/m² too high on average, and their differences hardly beat predicting none (1.15 against 1.26 J/m²). The work functions of 41 faces, nearly all of elements, were 0.31 eV off, and 0.11 eV too low on average. Works between other compounds, and the distance, are unchecked. About a fifth of the library was added after this comparison: most of its magnets, ordered alloys and semimetals, every crystal of over 24 atoms, and those with Pr, Nd or a noble gas.", "properties": {"work of separation": {"bar": "missed, with an error in a change of 1.18 J/m², against a bar of 0.45 and 1.44 for predicting no change", "least_change_taken_as_resolved": "1.45 J/m²"}, "contact potential": {"bar": "missed, with an error in a change of 0.41 eV, against a bar of 0.30 and 0.82 for predicting no change", "least_change_taken_as_resolved": "0.45 eV"}}}, "warnings": ["Nothing tests how far the two crystals would react in time, or whether this interface could be grown. Other faces, endings or oxygen contents can give very different values."], "caution": "Some of these results are doubtful; see the notes after them.", "substrate": {"formula": "NbP", "space_group": "I4_1md", "lattice_lengths_A": [3.334, 3.334, 11.399], "face": "(001)", "cells_in_the_ending": 1, "outer_planes_before_relaxing": "Nb, P at 0.9 Å, Nb at 2.8 Å", "on_the_relaxed_bare_face": "each element's outermost atom lies at a depth of 0.0 Å for P and 0.9 Å for Nb", "bare_work_function_eV": 4.58}, "film": {"formula": "RhTe", "space_group": "P6_3/mmc", "lattice_lengths_A": [4.006, 4.006, 5.693], "face": "(10-10)", "cells_in_the_ending": 1, "outer_planes_before_relaxing": "Te, Rh₂ at 1.2 Å, Te at 2.3 Å", "on_the_relaxed_bare_face": "each element's outermost atom lies at a depth of 0.0 Å for Te and 1.2 Å for Rh", "note": "The lattice lengths are the unstrained crystal's, and the bare levels the strained film's.", "bare_work_function_eV": 4.79}, "fit": "3 cells of RhTe(10-10) on 6 of NbP(001), with [1-21-3] along [010], in 66.7 Å² and 108 atoms; the film is strained by +1.8% and −4.2% in the plane and +1.6% along its normal", "values": {"work_of_separation_J_per_m2": 1.32, "shortest_distance_across_A": 2.44, "contact_potential_eV": 0.21}, "standard_errors": {}, "definitions": {"work_of_separation_J_per_m2": "The energy to part the interface into two relaxed slabs, with the film still strained.", "shortest_distance_across_A": "The shortest distance between an atom of the substrate and one of the film.", "contact_potential_eV": "The film's work function less the substrate's, on the bare faces that join."}, "search": ["the learned potential PET-MAD, with D3's dispersion, relaxed 32 placings, and has a work of separation of 2.84 J/m² for this one, against its own bare slabs", "NbP ends, before relaxing and in one cell of its face, in Nb, P at 0.9 Å, Nb at 2.8 Å", "RhTe ends, before relaxing and in one cell of its face, in Te, Rh₂ at 1.2 Å, Te at 2.3 Å"], "other_endings": [], "bonding": "shortest distance across 2.44 Å (Rh–P, the film's atom first); contacts within 1.17 times their covalent radii and 0.7 Å of both atoms' shortest: Rh–P 3.0 per nm² at 2.44–2.49 Å, Rh–Nb 18.0 per nm² at 2.57–3.24 Å, Te–Nb 7.5 per nm² at 2.66–3.04 Å", "structure": {"cell_A": [[6.669, 0.0, 0.0], [0.0, 10.003, 0.0], [0.0, 0.0, 40.32]], "symbols": "P Nb P Nb P Nb P Nb P Nb P Nb P Nb P Nb P Nb P Nb P Nb P Nb P Nb P Nb P Nb P Nb P Nb P Nb P Nb P Nb P Nb P Nb P Nb P Nb P Nb P Nb P Nb P Nb P Nb P Nb Te Rh Rh Te Te Rh Rh Te Te Rh Rh Te Te Rh Rh Te Te Rh Rh Te Te Rh Rh Te Te Rh Rh Te Te Rh Rh Te Te Rh Rh Te Te Rh Rh Te Te Rh Rh Te Te Rh Rh Te", "substrate_atoms": 60, "positions_from_the_learned_potential_A": [[1.67, 1.66, 6.66], [3.34, 3.33, 7.54], [0.0, 1.66, 9.48], [1.67, 3.33, 10.44], [0.0, 0.0, 12.33], [1.67, 1.67, 13.28], [1.66, 10.0, 15.18], [3.31, 1.66, 16.11], [1.68, 1.73, 18.02], [3.38, 3.4, 18.96], [1.67, 4.99, 6.66], [3.34, 6.66, 7.54], [0.0, 4.99, 9.48], [1.67, 6.66, 10.44], [0.0, 3.33, 12.33], [1.67, 5.0, 13.28], [1.66, 3.34, 15.17], [3.34, 5.01, 16.1], [1.66, 4.96, 17.97], [3.34, 6.65, 18.79], [1.67, 8.33, 6.66], [3.34, 9.99, 7.54], [0.0, 8.33, 9.48], [1.67, 10.0, 10.44], [0.0, 6.67, 12.33], [1.67, 8.34, 13.28], [1.66, 6.68, 15.18], [3.33, 8.34, 16.15], [1.66, 8.35, 18.04], [3.29, 0.05, 19.03], [5.0, 1.66, 6.66], [0.0, 3.33, 7.54], [3.34, 1.66, 9.48], [5.0, 3.33, 10.44], [3.33, 0.0, 12.33], [5.0, 1.67, 13.28], [4.99, 10.0, 15.18], [6.67, 1.66, 16.12], [4.94, 1.61, 17.97], [6.57, 3.3, 18.76], [5.0, 4.99, 6.66], [0.0, 6.66, 7.54], [3.34, 4.99, 9.48], [5.0, 6.66, 10.44], [3.33, 3.33, 12.33], [5.0, 5.0, 13.28], [4.99, 3.33, 15.17], [6.66, 5.0, 16.1], [5.03, 5.07, 17.99], [0.01, 6.68, 18.97], [5.0, 8.33, 6.66], [0.0, 9.99, 7.54], [3.34, 8.33, 9.48], [5.0, 10.0, 10.44], [3.33, 6.67, 12.33], [5.0, 8.34, 13.28], [5.0, 6.68, 15.18], [6.66, 8.35, 16.15], [5.0, 8.36, 18.06], [0.02, 0.08, 18.88], [1.56, 0.85, 33.66], [1.6, 3.35, 32.39], [3.73, 1.68, 32.39], [6.0, 2.51, 31.39], [2.67, 2.52, 30.15], [2.66, 5.02, 29.02], [4.89, 3.36, 29.02], [4.89, 0.85, 27.82], [1.56, 0.85, 26.68], [1.63, 3.39, 25.29], [3.79, 1.71, 25.59], [6.01, 2.58, 24.41], [2.78, 2.46, 22.93], [1.73, 1.98, 20.46], [2.9, 9.93, 21.97], [5.31, 0.78, 21.14], [3.78, 4.18, 33.66], [3.82, 6.68, 32.39], [5.96, 5.01, 32.39], [1.56, 5.85, 31.39], [4.89, 5.85, 30.15], [4.89, 8.35, 29.02], [0.45, 6.69, 29.02], [0.44, 4.19, 27.82], [3.78, 4.19, 26.68], [3.76, 6.71, 25.38], [5.99, 5.02, 25.58], [1.45, 5.94, 24.36], [4.79, 5.75, 23.11], [3.01, 4.55, 21.18], [5.18, 3.23, 22.07], [0.46, 4.58, 21.05], [6.0, 7.52, 33.66], [6.05, 0.01, 32.39], [1.51, 8.35, 32.39], [3.78, 9.18, 31.39], [0.44, 9.19, 30.15], [0.44, 1.68, 29.02], [2.67, 0.02, 29.02], [2.67, 7.52, 27.82], [6.0, 7.52, 26.68], [6.02, 0.09, 25.39], [1.56, 8.42, 25.56], [3.77, 9.22, 24.36], [0.54, 9.28, 23.17], [5.06, 8.19, 20.45], [0.22, 6.93, 22.11], [2.62, 7.4, 21.24]], "relaxed_positions_A": [[1.67, 1.66, 6.66], [3.34, 3.33, 7.54], [0.0, 1.66, 9.48], [1.67, 3.33, 10.44], [0.0, 0.0, 12.33], [1.67, 1.67, 13.28], [1.67, 10.0, 15.18], [3.32, 1.66, 16.13], [1.68, 1.71, 18.04], [3.37, 3.4, 19.03], [1.67, 4.99, 6.66], [3.34, 6.66, 7.54], [0.0, 4.99, 9.48], [1.67, 6.66, 10.44], [0.0, 3.33, 12.33], [1.67, 5.0, 13.28], [1.67, 3.33, 15.17], [3.34, 5.01, 16.12], [1.67, 4.96, 18.01], [3.36, 6.64, 18.85], [1.67, 8.33, 6.66], [3.34, 9.99, 7.54], [0.0, 8.33, 9.48], [1.67, 10.0, 10.44], [0.0, 6.67, 12.33], [1.67, 8.34, 13.28], [1.67, 6.68, 15.18], [3.35, 8.34, 16.15], [1.68, 8.36, 18.06], [3.32, 0.04, 19.08], [5.0, 1.66, 6.66], [0.0, 3.33, 7.54], [3.34, 1.66, 9.48], [5.0, 3.33, 10.44], [3.33, 0.0, 12.33], [5.0, 1.67, 13.28], [5.0, 10.0, 15.17], [6.67, 1.66, 16.12], [4.97, 1.61, 18.0], [6.6, 3.27, 18.83], [5.0, 4.99, 6.66], [0.0, 6.66, 7.54], [3.34, 4.99, 9.48], [5.0, 6.66, 10.44], [3.33, 3.33, 12.33], [5.0, 5.0, 13.28], [5.0, 3.33, 15.17], [6.68, 5.0, 16.12], [5.05, 5.03, 18.01], [0.01, 6.7, 19.0], [5.0, 8.33, 6.66], [0.0, 9.99, 7.54], [3.34, 8.33, 9.48], [5.0, 10.0, 10.44], [3.33, 6.67, 12.33], [5.0, 8.34, 13.28], [5.01, 6.68, 15.18], [6.67, 8.35, 16.14], [5.02, 8.35, 18.06], [0.02, 0.07, 18.96], [1.52, 0.83, 33.77], [1.56, 3.33, 32.5], [3.7, 1.66, 32.5], [5.96, 2.49, 31.5], [2.63, 2.5, 30.26], [2.63, 5.0, 29.13], [4.86, 3.33, 29.13], [4.85, 0.83, 27.93], [1.52, 0.83, 26.78], [1.59, 3.37, 25.42], [3.75, 1.68, 25.71], [5.97, 2.55, 24.5], [2.69, 2.47, 23.03], [1.83, 1.91, 20.51], [2.85, 9.93, 22.1], [5.24, 0.81, 21.21], [3.74, 4.16, 33.77], [3.79, 6.66, 32.5], [5.92, 4.99, 32.5], [1.52, 5.83, 31.5], [4.85, 5.83, 30.26], [4.85, 8.33, 29.13], [0.41, 6.67, 29.13], [0.41, 4.17, 27.93], [3.74, 4.17, 26.78], [3.73, 6.68, 25.53], [5.95, 4.99, 25.66], [1.44, 5.88, 24.43], [4.75, 5.75, 23.25], [2.88, 4.55, 21.27], [5.08, 3.25, 22.19], [0.35, 4.57, 21.13], [5.96, 7.5, 33.77], [6.01, -0.01, 32.5], [1.47, 8.33, 32.5], [3.74, 9.16, 31.5], [0.41, 9.17, 30.26], [0.4, 1.66, 29.13], [2.63, 0.0, 29.13], [2.63, 7.5, 27.93], [5.96, 7.5, 26.78], [6.0, 0.08, 25.53], [1.52, 8.38, 25.66], [3.75, 9.2, 24.47], [0.51, 9.24, 23.31], [5.06, 8.13, 20.49], [0.16, 6.93, 22.15], [2.55, 7.4, 21.26]], "largest_force_eV_per_A": 0.049}, "notes_on_the_results": {"warnings": ["The joined cell has rearranged, moving an atom of Rh in RhTe by 2.1 Å, and another search could end elsewhere.", "Alone, the slab of NbP has rearranged, moving an atom of Nb by 2.0 Å. Its bare levels are that slab's, and the work is measured against it.", "The new slab is one more start, and not a search of the face's reconstructions, and the second joined cell is one more placing. A lower joined cell would have a higher work, and could have another line-up and dipole. The comparison with measurements had each search's own bare slabs and joined cell, so it doesn't test a work that is found this way."]}, "run_times": ["structure search with the learned potential PET-MAD and D3 (108 atoms): 256 s on 16 vCPUs (AMD EPYC).", "r²SCAN+rVV10 relaxation of a slab in our DFT code, 3 runs (48 to 108 atoms): 77 to 537 s each on 16 vCPUs (Intel Xeon).", "r²SCAN+rVV10 single point of a slab in our DFT code, 3 runs (48 to 108 atoms): 99 to 527 s each on 16 vCPUs (Intel Xeon).", "r²SCAN+rVV10 single point of a slab in our DFT code, 2 runs (108 atoms): 160 to 851 s each on 16 vCPUs (AMD EPYC, Intel Xeon).", "r²SCAN+rVV10 single point of a slab in our DFT code, 3 runs (48 to 60 atoms): 102 to 138 s each on 8 vCPUs (AMD EPYC, Intel Xeon).", "r²SCAN+rVV10 relaxation of a slab in our DFT code (60 atoms): 148 s on 8 vCPUs (AMD EPYC).", "search of a film's placings with the learned potential PET-MAD and D3 (108 atoms): 53 s on 16 vCPUs (Intel Xeon).", "r²SCAN+rVV10 relaxation of a slab in our DFT code (108 atoms): 1,445 s on 16 vCPUs (Intel Xeon)."]}